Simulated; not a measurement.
{"material": "amorphous SiO₂/largely crystalline HfO₂ with an oxide layer of 50% Mg and 50% Po, at 10.9×10¹⁴ cations/cm²", "family": "thinner and thicker dipole layers between amorphous silica and largely crystalline hafnia", "design": {"dopant": "Mg", "codopant": "Po", "share": 50, "cations": 12}, "added_cations_1e14_per_cm2": {"Mg": 5.44, "Po": 5.44}, "method": "Learned potentials made this structure. NEP89 quenched the two films, and PET-MAD relaxed them, and then, with every mass set to 25 u, melted the middle of the stack at 5000 K, held it at 3200 K for 4.5 ps, cooled it to 1400 K in 9 ps and then to 100 K, and relaxed it. r²SCAN at 500 eV (PAW, Γ point, dipole correction) then relaxed it for up to 12 steps, towards 0.12 eV/Å. Atoms tagged 0 stayed where the potentials put them, and those tagged 2 moved as one body. The undoped stacks' and crystalline oxides' values were calculated beforehand in the DFT code, with the same PAW files. A threshold shift is the vacuum step of a blank, which is the same stack with a layer of HfO₂, less this stack's. The blank's layer has as many cations as this one. What HSE06 adds to the blank is taken from a blank with eight. No cell was tested for whether bonds still join the silica to the hafnia.", "check_against_measurements": "At this dose the method failed its check. With La, Al and Y, mean shifts from the blank were 0.37 V off, where predicting no shift gives 0.29, though the three came out in the measured order. From the stack with no layer, which wasn't the check's zero, they were 0.20 V off. The measured values were interpolated or scaled from other doses, and the other elements and quantities are unchecked at this one. Measured with Mg alone, in other stacks: −0.2 V (Ritzenthaler et al., ICICDT 2015) and −0.5 V (Sato et al., VLSI Symposium 2008), both at unknown doses. No measured shift was compared for Po.", "limits": "There is no silicon channel, gate metal or fixed charge, and the layer was put at the interface by hand. The potentials have no explicit long-range electrostatics. PET-MAD's energies favour large dipoles more than r²SCAN's do, so it probably exaggerates differences between layers. The slab's free faces can set its gap. The melt's height is fixed by an assumed volume for each oxide, which the added thickness mostly repeats.", "note": "This is one small glass. Its step scatters from glass to glass by 0.6 to 1.2 V, depending on the layer, so only the mean of many is a prediction. A state's shares are as the DFT code divides it among the atoms, and another division would give other shares.", "zero_of_the_shifts": "The blank only adds HfO₂ to HfO₂, which should shift nothing, yet its vacuum step lies 0.41 ± 0.05 V from that of the stack with no layer, for an unknown cause. So the zero of these shifts is unsure by about that much, and those from the blank were mostly more negative than the measured ones.", "threshold_shift_of_all_cells_V": {"mean": -0.661, "standard_error": 0.072, "cells": 127, "mean_from_the_stack_with_no_layer": -0.252}, "r2SCAN": {"vacuum_step_hafnia_less_silica_eV": -1.419, "slab_gap_eV": 1.977, "highest_filled_state_shares": {"O": 0.95, "Si": 0.04, "Hf": 0.0, "Po": 0.0, "Mg": 0.01}, "lowest_empty_state_shares": {"O": 0.5, "Si": 0.02, "Hf": 0.0, "Po": 0.49, "Mg": 0.0}, "threshold_shift_V": 0.276, "largest_force_left_eV_per_angstrom": 0.109, "dopants": {"Mg": {"effective_coordination_number": 4.53, "oxygen_bond_angstrom": 2.034, "share_of_its_oxygens_on_Si": 0.41, "share_of_its_oxygens_on_Hf": 0.55}, "Po": {"effective_coordination_number": 3.63, "oxygen_bond_angstrom": 2.076, "share_of_its_oxygens_on_Si": 0.29, "share_of_its_oxygens_on_Hf": 0.52}}, "Si_O_Si_bridges": 39, "oxygens_on_one_Si": 18, "O_O_bonds": 0}, "structure_from_the_learned_potentials": {"cell_angstrom": [10.5, 10.5, 30.0], "elements": "O O O O O O Si O Si Si Si O O O O O Si Si Si O O O O O O Si Si Si O O O Si O O O O Si O O O O Si O O O O Si Si O O Si Si O O Si O O O O O Si Si Si Si O O O Si O O O Si O O Hf O O Hf O Hf O O O Hf O Hf O O O O Hf O Hf Hf Hf Hf O O O O O O Hf O O O Hf O Hf O O O O Hf O O Hf Hf O O O Hf O O Hf O Hf O O O Hf Hf O O O Hf Hf O O O O Hf O O O O Po Po O O O O O O Po O O Mg Mg Po Mg O Mg Po O O O Po O O O Mg Mg O", "tags": "101110011011010001010010011000100001011110010000100011110011111001010101211122122221221112212111211211222111121122221212211221122111221221112221111111111111111111111111111111", "positions_angstrom": [[7.778, 2.496, 9.965], [5.072, 6.774, 6.47], [5.708, 5.727, 12.874], [4.612, 8.064, 12.527], [9.399, 9.652, 11.856], [7.881, 7.636, 6.132], [1.552, 8.604, 6.475], [5.85, 9.552, 14.498], [2.97, 5.354, 9.733], [4.148, 9.952, 6.308], [6.991, 2.414, 11.394], [1.422, 9.362, 12.693], [2.979, 3.093, 6.377], [8.293, 5.878, 12.088], [3.766, 5.393, 8.2], [9.77, 1.144, 8.564], [4.413, 2.364, 6.608], [9.637, 1.045, 15.944], [8.202, 1.289, 8.968], [6.527, 5.218, 9.728], [1.189, 4.68, 7.959], [5.832, 3.13, 6.3], [1.658, 4.858, 17.098], [2.469, 7.542, 7.34], [9.342, 5.638, 5.411], [0.47, 10.135, 11.605], [4.158, 1.401, 11.67], [9.357, 4.074, 5.858], [6.7, 7.83, 8.324], [0.802, 9.751, 7.338], [1.548, 6.27, 9.655], [0.252, 5.694, 8.82], [4.373, 0.968, 5.76], [9.897, 6.681, 7.819], [2.63, 5.498, 5.876], [6.884, 9.075, 11.971], [3.447, 0.871, 8.762], [5.386, 2.358, 11.232], [0.682, 9.921, 9.985], [3.1, 6.18, 13.401], [0.022, 4.111, 12.135], [7.42, 2.819, 6.58], [1.883, 1.278, 8.578], [2.635, 3.916, 10.322], [0.444, 3.66, 5.77], [4.423, 2.023, 8.197], [1.805, 4.212, 6.502], [0.62, 0.262, 8.578], [2.418, 8.463, 16.932], [3.784, 10.035, 7.9], [9.432, 7.019, 6.279], [6.34, 7.835, 6.746], [7.795, 5.126, 14.52], [9.621, 5.391, 9.975], [5.549, 9.291, 12.897], [5.654, 5.087, 17.156], [8.34, 2.939, 5.172], [7.462, 1.465, 7.514], [3.044, 2.0, 12.654], [3.648, 0.638, 10.339], [2.396, 3.431, 17.393], [9.947, 5.501, 11.714], [4.281, 6.47, 12.352], [3.541, 6.37, 6.925], [8.438, 3.956, 7.256], [7.817, 10.418, 9.802], [2.795, 9.296, 5.602], [7.198, 5.053, 12.983], [5.598, 9.187, 6.182], [7.532, 1.069, 12.14], [0.24, 7.899, 5.736], [7.957, 10.184, 11.424], [7.699, 3.117, 22.81], [1.816, 1.944, 17.309], [2.171, 6.751, 20.643], [8.542, 3.082, 19.268], [7.698, 10.118, 22.81], [3.86, 1.364, 23.307], [0.529, 0.306, 15.518], [1.195, 6.613, 24.402], [7.742, 1.366, 24.767], [10.227, 6.615, 23.008], [10.226, 3.114, 23.01], [7.216, 3.034, 20.743], [2.489, 4.863, 24.778], [1.195, 3.113, 24.402], [3.235, 10.484, 18.833], [6.234, 1.221, 20.88], [8.772, 1.295, 21.139], [7.742, 4.865, 24.765], [6.449, 3.112, 24.397], [0.983, 8.487, 20.814], [9.112, 4.864, 23.294], [2.153, 3.141, 20.705], [4.824, 4.953, 19.422], [7.329, 9.978, 20.756], [0.049, 1.363, 24.823], [0.685, 10.169, 18.862], [1.075, 4.969, 20.806], [5.303, 1.362, 24.828], [7.393, 8.053, 16.664], [8.704, 5.103, 17.06], [1.195, 10.112, 24.403], [0.048, 4.864, 24.824], [2.449, 6.616, 22.821], [8.589, 6.865, 19.16], [1.257, 6.925, 16.917], [6.278, 4.858, 20.91], [4.898, 1.164, 19.304], [10.225, 10.113, 23.011], [8.551, 10.032, 19.09], [3.599, 1.437, 20.98], [4.973, 10.113, 23.015], [6.449, 6.612, 24.396], [2.49, 1.366, 24.779], [5.302, 8.362, 24.828], [1.978, 10.43, 17.116], [9.112, 1.364, 23.295], [1.033, 1.307, 20.892], [2.447, 3.118, 22.819], [7.7, 6.617, 22.81], [7.358, 6.663, 20.762], [0.642, 1.179, 12.042], [2.49, 8.365, 24.776], [3.862, 8.363, 23.305], [6.279, 8.306, 21.143], [9.96, 8.436, 19.395], [5.302, 4.863, 24.828], [7.741, 8.364, 24.764], [0.802, 6.874, 18.951], [2.172, 10.16, 20.62], [9.927, 1.34, 19.436], [0.048, 8.362, 24.824], [4.973, 3.113, 23.015], [5.726, 3.487, 14.728], [6.449, 10.112, 24.397], [9.113, 8.363, 23.294], [8.816, 4.902, 21.135], [3.495, 8.474, 21.116], [8.844, 8.405, 21.166], [4.974, 6.612, 23.013], [3.86, 4.863, 23.306], [2.447, 10.119, 22.82], [3.601, 4.757, 21.142], [3.545, 3.313, 16.202], [5.718, 3.029, 19.231], [9.932, 4.781, 19.34], [4.535, 4.914, 15.421], [0.6, 3.043, 19.304], [5.897, 9.876, 19.15], [3.509, 6.572, 19.205], [3.184, 3.52, 18.865], [3.949, 6.188, 10.8], [0.142, 6.851, 12.062], [9.023, 8.298, 15.434], [0.512, 7.169, 15.088], [3.143, 0.288, 15.346], [1.457, 7.406, 13.272], [1.491, 2.971, 11.616], [5.034, 0.956, 15.099], [4.852, 8.176, 19.684], [6.029, 6.634, 19.168], [7.245, 6.393, 17.641], [7.598, 6.752, 9.859], [10.064, 8.218, 17.193], [5.634, 0.799, 17.042], [9.511, 1.537, 17.456], [7.828, 3.646, 15.985], [8.479, 10.339, 15.86], [4.792, 0.191, 12.587], [9.24, 2.359, 15.033], [1.804, 0.616, 13.681], [7.144, 9.921, 17.482], [7.316, 3.572, 12.426]]}, "structure_after_r2SCAN": {"cell_angstrom": [10.5, 10.5, 30.0], "elements": "O O O O O O Si O Si Si Si O O O O O Si Si Si O O O O O O Si Si Si O O O Si O O O O Si O O O O Si O O O O Si Si O O Si Si O O Si O O O O O Si Si Si Si O O O Si O O O Si O O Hf O O Hf O Hf O O O Hf O Hf O O O O Hf O Hf Hf Hf Hf O O O O O O Hf O O O Hf O Hf O O O O Hf O O Hf Hf O O O Hf O O Hf O Hf O O O Hf Hf O O O Hf Hf O O O O Hf O O O O Po Po O O O O O O Po O O Mg Mg Po Mg O Mg Po O O O Po O O O Mg Mg O", "tags": "101110011011010001010010011000100001011110010000100011110011111001010101211122122221221112212111211211222111121122221212211221122111221221112221111111111111111111111111111111", "positions_angstrom": [[7.824, 2.52, 9.937], [5.072, 6.774, 6.47], [5.729, 5.721, 12.754], [4.698, 8.083, 12.4], [9.461, 9.763, 11.901], [7.881, 7.636, 6.132], [1.552, 8.604, 6.475], [5.853, 9.578, 14.421], [2.975, 5.367, 9.701], [4.148, 9.952, 6.308], [7.041, 2.465, 11.36], [1.514, 9.427, 12.606], [2.979, 3.093, 6.377], [8.35, 5.99, 12.066], [3.766, 5.393, 8.2], [9.77, 1.144, 8.564], [4.413, 2.364, 6.608], [9.661, 1.206, 15.553], [8.202, 1.289, 8.968], [6.564, 5.289, 9.76], [1.189, 4.68, 7.959], [5.832, 3.13, 6.3], [1.792, 5.013, 16.728], [2.469, 7.542, 7.34], [9.342, 5.638, 5.411], [0.529, 10.19, 11.558], [4.216, 1.444, 11.612], [9.357, 4.074, 5.858], [6.7, 7.83, 8.324], [0.802, 9.751, 7.338], [1.554, 6.278, 9.635], [0.252, 5.694, 8.82], [4.373, 0.968, 5.76], [9.897, 6.681, 7.819], [2.63, 5.498, 5.876], [6.985, 9.086, 11.974], [3.447, 0.871, 8.762], [5.441, 2.41, 11.189], [0.674, 9.889, 9.954], [3.153, 6.236, 13.295], [0.11, 4.252, 12.17], [7.42, 2.819, 6.58], [1.883, 1.278, 8.578], [2.671, 3.936, 10.308], [0.444, 3.66, 5.77], [4.423, 2.023, 8.197], [1.805, 4.212, 6.502], [0.62, 0.262, 8.578], [2.517, 8.619, 16.595], [3.784, 10.035, 7.9], [9.432, 7.019, 6.279], [6.34, 7.835, 6.746], [7.685, 5.216, 14.465], [9.63, 5.388, 9.969], [5.605, 9.308, 12.836], [5.742, 5.201, 16.84], [8.34, 2.939, 5.172], [7.462, 1.465, 7.514], [3.146, 2.067, 12.628], [3.656, 0.662, 10.327], [2.433, 3.548, 17.044], [9.996, 5.6, 11.676], [4.325, 6.51, 12.24], [3.541, 6.37, 6.925], [8.438, 3.956, 7.256], [7.834, 10.43, 9.822], [2.795, 9.296, 5.602], [7.254, 5.12, 12.895], [5.598, 9.187, 6.182], [7.554, 1.124, 12.139], [0.24, 7.899, 5.736], [8.01, 10.238, 11.444], [7.712, 3.323, 22.413], [1.774, 2.1, 16.931], [2.212, 6.921, 20.262], [8.564, 3.284, 18.856], [7.711, 10.324, 22.414], [3.873, 1.57, 22.911], [0.554, 0.447, 15.178], [1.208, 6.819, 24.006], [7.755, 1.572, 24.371], [10.24, 6.821, 22.612], [10.239, 3.32, 22.614], [7.261, 3.235, 20.349], [2.502, 5.069, 24.382], [1.208, 3.319, 24.006], [3.273, 10.695, 18.456], [6.274, 1.415, 20.486], [8.802, 1.516, 20.739], [7.755, 5.071, 24.369], [6.462, 3.318, 24.0], [1.013, 8.666, 20.426], [9.125, 5.07, 22.898], [2.159, 3.338, 20.329], [4.865, 5.135, 19.046], [7.346, 10.161, 20.367], [0.062, 1.569, 24.426], [0.714, 10.377, 18.533], [1.103, 5.166, 20.458], [5.316, 1.568, 24.432], [7.547, 8.181, 16.295], [8.86, 5.236, 16.794], [1.208, 10.318, 24.006], [0.061, 5.07, 24.428], [2.462, 6.823, 22.425], [8.651, 7.028, 18.786], [1.386, 7.069, 16.613], [6.298, 5.06, 20.522], [4.948, 1.363, 18.933], [10.238, 10.319, 22.615], [8.584, 10.22, 18.697], [3.625, 1.625, 20.608], [4.986, 10.319, 22.619], [6.462, 6.818, 24.0], [2.502, 1.572, 24.383], [5.315, 8.568, 24.431], [1.993, 10.565, 16.819], [9.125, 1.57, 22.899], [1.05, 1.51, 20.524], [2.46, 3.324, 22.423], [7.713, 6.823, 22.413], [7.382, 6.853, 20.377], [0.733, 1.245, 11.926], [2.503, 8.572, 24.38], [3.874, 8.569, 22.909], [6.302, 8.491, 20.758], [9.994, 8.635, 19.025], [5.315, 5.069, 24.431], [7.754, 8.571, 24.368], [0.81, 7.018, 18.592], [2.199, 10.36, 20.257], [9.964, 1.573, 19.06], [0.061, 8.568, 24.428], [4.986, 3.319, 22.619], [5.864, 3.355, 14.594], [6.462, 10.318, 24.001], [9.126, 8.569, 22.898], [8.822, 5.09, 20.75], [3.521, 8.666, 20.706], [8.866, 8.61, 20.769], [4.986, 6.818, 22.617], [3.873, 5.069, 22.91], [2.46, 10.325, 22.424], [3.627, 4.973, 20.74], [3.63, 3.364, 15.906], [5.767, 3.228, 18.844], [9.969, 5.016, 18.975], [4.7, 4.872, 15.129], [0.635, 3.26, 18.904], [5.922, 10.046, 18.774], [3.512, 6.731, 18.775], [3.231, 3.637, 18.505], [3.971, 6.233, 10.706], [0.154, 6.996, 11.904], [9.157, 8.481, 15.112], [0.551, 7.234, 14.83], [3.225, 0.436, 15.154], [1.532, 7.466, 13.088], [1.529, 3.057, 11.608], [5.105, 1.073, 14.858], [4.882, 8.362, 19.283], [6.064, 6.825, 18.767], [7.328, 6.537, 17.263], [7.648, 6.803, 9.822], [10.212, 8.495, 16.84], [5.77, 1.047, 16.76], [9.499, 1.745, 17.057], [7.96, 3.682, 15.885], [8.516, 10.503, 15.459], [4.872, 0.197, 12.449], [9.236, 2.536, 14.677], [1.89, 0.693, 13.568], [7.197, 10.062, 17.117], [7.425, 3.655, 12.322]]}, "run_times": ["melt and quench of 2 cells with the learned potential PET-MAD, 64 runs (174 atoms): 2,159 to 5,844 s each on 4 vCPUs (AMD EPYC, Intel Xeon).", "r²SCAN relaxation, 128 runs (174 atoms): 508 to 2,954 s each on 16 vCPUs (AMD EPYC, Intel Xeon).", "HSE06 single point, 4 runs (174 atoms): 959 to 1,443 s each on 16 vCPUs (AMD EPYC)."]}